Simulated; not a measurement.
{"formula": "Li3LuBr6", "space_group": "C2", "property": "relaxed structure and formation energy", "method": {"name": "r²SCAN+rVV10", "program": "dft"}, "notes": ["A learned potential took the relaxation's first steps, and DFT finished it. No distortion of lower symmetry was looked for, except any that an order of spins or orbitals brings, so the crystal may be unstable against one.", "The hull is built from a list of measured and predicted phases of these elements, in the same method. Most of those were relaxed by a learned potential and then loosely by DFT, which in a few left the potential's cell as it was.", "A label such as Li1 counts that element's sites, in the structure's order.", "The formation energy is relative to bcc Li, hcp Lu (ferromagnetic in r²SCAN+rVV10, unlike the real metal; the moments lower that metal by about 25 meV per Lu atom) and solid Br₂.", "The gap of a halide in r²SCAN+rVV10 is typically 25 to 35% too narrow, by our tests."], "caution": "Some of these results are doubtful; see the notes after them.", "values": {"formation_energy_eV_per_atom": -1.865, "energy_above_hull_meV_per_atom": 1, "cohesive_energy_eV_per_atom": 3.7, "band_gap_eV": 4.92, "gap_is_direct": false, "least_direct_gap_eV": 4.99, "density_g_per_cm3": 4.47, "volume_Å3_per_atom": 25.07, "magnetic_order": "none", "dimensions_of_bonding": 3, "is_polar": true, "nearest_neighbours_Å": {"Li–Br": 2.69, "Lu–Br": 2.73}, "neighbours": {"Li1, Li2 and Li3": "6 Br at 2.69 to 2.82 Å [LiBr₆ octahedron, angles 86 to 94°]", "Lu": "6 Br at 2.73 Å [LuBr₆ octahedron]", "Br1, Br2 and Br3": "3 Li at 2.69 to 2.82 Å and 1 Lu at 2.73 Å"}, "shortest_distances_of_other_pairs_Å": {"Li–Lu": 3.86, "Li–Li": 3.87}, "lowest_mixture_of_other_formulas": [{"formula": "LiBr", "space_group": "Fm-3m", "share_of_atoms": 0.6, "formation_energy_eV_per_atom": -1.736, "structure_is_from": "the Materials Project"}, {"formula": "LuBr3", "space_group": "C2/m", "share_of_atoms": 0.4, "formation_energy_eV_per_atom": -2.062, "structure_is_by_analogy": true}], "energy_above_that_mixture_meV_per_atom": 1}, "structure": {"cell": {"a": 6.766, "b": 11.685, "c": 6.739, "beta": 109.75}, "sites": [["Li", "2a", 0, 0, 0], ["Li", "2a", 0, 0.3388, 0], ["Li", "2b", 0, 0.5057, 0.5], ["Lu", "2a", 0, 0.6694, 0], ["Br", "4c", 0.241, 0.502, 0.2509], ["Br", "4c", 0.2505, 0.8371, 0.2396], ["Br", "4c", 0.2484, 0.164, 0.2426]], "relaxed_in": "r²SCAN+rVV10", "before_relaxation": {"source": "a calculated one, made by putting other elements into a structure from the Materials Project or the Crystallography Open Database and relaxing it with the learned potential PET-OMat", "space_group": "C2", "cell": {"a": 6.934, "b": 11.959, "c": 6.921, "beta": 109.64}, "sites": [["Li", "2a", 0, 0, 0], ["Li", "2a", 0, 0.3455, 0], ["Li", "2b", 0, 0.5184, 0.5], ["Lu", "2a", 0, 0.6718, 0], ["Br", "4c", 0.2307, 0.5068, 0.2493], ["Br", "4c", 0.2472, 0.8386, 0.2276], ["Br", "4c", 0.2491, 0.1629, 0.234]]}}, "notes_on_the_results": {"notes": ["Through their 6 Br, Li1 and Li2 each share edges with 5 Li and 3 Lu, and corners with 2 Li (Li–Br–Li 176 to 179°). Through its 6 Br, Li3 shares edges with 4 Li and 2 Lu, and corners with 4 Li (Li–Br–Li 176 to 179°) and 2 Lu. Through its 6 Br, Lu shares edges with 8 Li, and corners with 2 Li.", "Another structure of this formula, one built by analogy with a form of Li₃ErBr₆, in space group C2/c, lies 1 meV per atom above the crystal, which counts as a tie, and has nearly the same volume.", "The relaxed crystal is itself among the listed phases, one built by analogy with a form of Li₃ErBr₆.", "No moments survive from a start with parallel spins.", "The band gap is indirect, from Γ to the zone-boundary point k = (0.5, 0.5, −0.5). The least direct gap lies at the zone-boundary point k = (0, 1, 0). Here k is in the reciprocal axes of the conventional cell."], "on_the_method": {"known_error": "On compounds with a large volume per atom in our tests, it missed measured formation enthalpies by 0.06 eV per atom and volumes by 1.7% on average. Its competing phases and elements may have used any of our builds. Put on one zero, their energies agreed within 0.13 meV per atom in nine of ten, but about one magnetic run in fifty ended in another state."}}, "run_times": {"relaxation_and_ground_state": ["r²SCAN+rVV10 single point (10 atoms, 36 k-points, spin-polarised): 15 s on 4 vCPUs (AMD EPYC).", "r²SCAN+rVV10 single point (10 atoms, 180 k-points): 8 s on 16 vCPUs (AMD EPYC).", "r²SCAN+rVV10 relaxation (10 atoms, 36 k-points, 5 steps): 7 s on 16 vCPUs (AMD EPYC).", "r²SCAN+rVV10 single point with band energies (10 atoms, 36 k-points, bands at 68 k-points): 8 s on 16 vCPUs (AMD EPYC).", "r²SCAN+rVV10 single point with band energies (10 atoms, 36 k-points, bands at 18 k-points): 13 s on 4 vCPUs (Intel Xeon).", "Together these used 8.0 vCPU-minutes."]}}